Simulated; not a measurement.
{"formula": "Cu2CdGeTe2Se2", "space_group": "Fmm2", "property": "point defect", "of": {"defect": "Ge vacancy"}, "method": {"name": "r²SCAN+rVV10 supercell at one k-point, searched from several starting structures in PBEsol, corrected for its size, and set against HSE06's band edges", "program": "VASP 6.6.1, with our DFT code for the band edges and the permittivity, and pydefect 0.10.1 for the correction", "known_error": "This sort of defect wasn't checked systematically, but donors' levels deeper than 0.1 eV were 0.4 eV from measured ones on average, and anion vacancies' 0.6 eV; formation energies were 0.5 eV off for Schottky and Frenkel pairs, nearly all in halides, and a like calculation of neutral oxygen vacancies was 0.8 eV off; those tests had no host whose gap r²SCAN closes."}, "notes": ["The remaining notes are on the crystal's structure and ground state.", "r²SCAN+rVV10 puts Cu's and Ag's filled d levels too high, so such a compound's gap is typically 0.6 to 1.1 eV too narrow, and can close."], "caution": "Some of these results are doubtful; see the notes after them.", "values": {"host_band_gap_eV": 0.61, "stable_charges": null, "transition_levels": [{"charges": "0/-2", "above_valence_band_eV": null, "below_conduction_band_eV": null}, {"charges": "-2/-3", "above_valence_band_eV": 0.53, "below_conduction_band_eV": 0.08}], "formation_energy_with_fermi_level_at_valence_band_top_eV": {"+2": 2.23, "0": null, "-1": 3.18, "-2": 3.27, "-3": 3.8}, "formation_energy_with_fermi_level_in_mid_gap_eV": 2.66, "growth_for_these_energies": {"favours_the_defect": "most", "chemical_potentials_from_elements_at_0_K_eV": {"Ge": -0.06}, "in_equilibrium_with": ["the phases into which the crystal would decompose, in its place", "solid CdSe from the Materials Project", "solid GeTe from Alexandria", "solid Cu₅Ge₂Se₇ (structure by analogy)", "solid Cu₃GeTe₄ (structure by analogy)", "solid Cd₂GeSe₄ (structure by analogy)"]}, "opposite_growth": {"chemical_potentials_from_elements_at_0_K_eV": {"Ge": 0.0}, "in_equilibrium_with": ["the phases into which the crystal would decompose, in its place", "elemental Ge"], "adds_to_formation_energy_eV": 0.06}, "unpaired_electrons": {"-2": 2, "-3": 1}}, "structure": {"cell": {"a": 8.407, "b": 8.452, "c": 11.439}, "sites": [["Cu", "8b", 0.25, 0.25, 0], ["Cd", "4a", 0, 0, 0.2255], ["Ge", "4a", 0, 0, 0.732], ["Te", "8c", 0, 0.2381, 0.8752], ["Se", "8d", 0.2285, 0, 0.6016]], "relaxed_in": "r²SCAN+rVV10", "starting_structure": "a calculated one from the Open Quantum Materials Database"}, "ground_state": {"method": "r²SCAN+rVV10", "program": "our DFT code", "energy_above_hull_meV_per_atom": 30, "magnetic_order": "none"}, "notes_on_the_results": {"notes": ["Charges from +2 to −4 were calculated, in a supercell of 48 atoms whose images lie 11.0 Å apart. There, at one mean-value k-point, away from Γ, VASP relaxed 37 defect structures with PBEsol, and then, with r²SCAN+rVV10, the best at each charge that the defect held. A relaxation stops, often at its first step in the second functional, once it is predicted to gain under 4 meV more in the first or 8 meV in the second, and that gain is counted. One that runs out of steps may have up to 50 meV left. The size correction (after Kumagai and Oba) uses a static permittivity of 12.8 to 13.6 by axis, from our DFT code's perturbation theory with r²SCAN. That functional gives this crystal a direct gap of only 0.06 eV, so the permittivity is a rough one, from a coarse k-mesh that avoids the points of high symmetry.", "Aligned by the mean electrostatic potential, HSE06's valence-band top lies 0.42 eV below r²SCAN+rVV10's, and its conduction-band bottom 0.15 eV above r²SCAN+rVV10's, whose gap is 0.04 eV with the supercell's settings. Since its bands meet or nearly do, r²SCAN+rVV10's edges needn't be the same states as HSE06's, so whatever rests on them is rough. Spin–orbit coupling is left out, and may narrow that gap by up to a few tenths of an eV. Unless it is said below, a deep level stays put while those edges move, so its depth changes by that edge's shift.", "The level (0/−2) isn't given: a further hole may well be held like the one before it, but this method can't show how deeply. At a charge of −2 the hole has a wide orbital made of the band's own states, so that hole's energy is counted from the valence-band top, and moves with it from r²SCAN to HSE06.", "At a charge of −3, with one unpaired electron and 44% of the atoms' spin on two Te, its 2 nearest Se (at first 2.43 Å away) move about 0.15 Å inwards, and its 2 nearest Te (at first 2.59 Å away) move about 0.25 Å inwards. At a charge of −2, with two unpaired electrons and 35% of the atoms' spin on two Te and one Se, its 2 nearest Se (at first 2.43 Å away) move about 0.1 Å inwards, and its 2 nearest Te (at first 2.59 Å away) move about 0.25 Å inwards. At a charge of +2, one Te atom nearby moves 2.1 Å, into the empty site, and then has 2 Se at 2.68 to 2.71 Å and 1 Te at 2.82 Å.", "At a charge of 0 it or the atoms near it can rearrange, but the best such structure that was found misses being stable by 0.48 eV where it comes nearest: one Se atom nearby moves 2.2 Å, into the empty site, and then has 2 Te at 2.65 Å, 1 Se at 2.94 Å and 1 Cd at 2.98 Å.", "These energies put the crystal 30 meV per atom above its competing phases of other formulas, which is within the functional's error, so it is taken as level with them, which narrows the chemical potentials' range or fixes them.", "At a charge of −2 or above, the vacancy's holes can bond the anions around it in many ways. So further starting structures brought those anions together, or moved one towards the empty site. The most promising new structures, if any, were also relaxed in r²SCAN+rVV10, and count where it finds them clearly lower. A still lower one isn't ruled out. That near the conduction-band bottom, and at so high a charge, (−2/−3) may not lie in the gap at all, given the error of the correction for the cell's size.", "These further numbers aren't settled. By r²SCAN+rVV10's own states, at +2, +1, 0, −1, −2, −3 and −4, (0/−1) lies 0.05 eV inside the valence band, and (+2/−2) lies 0.26 eV above the valence-band top. A carrier in a wide orbital is counted from its band edge there, and moves with it from r²SCAN to HSE06. The energy of so spread a hole depends on the cell. At its one k-point, the perfect crystal's highest filled level lies 0.23 eV below the valence-band top.", "The closed shell at a charge of −4 didn't come out stable, but may be, since in r²SCAN the size correction and the valence-band top's move to HSE06's come to over two thirds of its level's height. Whether a charge more positive than 0 is stable isn't known, since that turns on an energy that this method can't give.", "These numbers aren't settled, and are only for information. The charges that came out stable are +2, −2 and −3. With the Fermi level at the valence-band top, the formation energy came out at 3.15 eV or less at a charge of 0. A bound isn't a run's energy, but that of the next charge with a weakly bound carrier added. Counted from the valence-band top, the runs put the level (+2/−2) at 0.26 eV.", "With the Fermi level at the valence-band top, the formation energy is 5.52 eV at a charge of −4. By these runs that charge is never stable, and in a larger cell the defect may not keep it.", "The size correction reaches 1.6 eV, so the energy at a charge of −3 is less sure. Each charge's spin was chosen at a k-point that splits degenerate levels, and in PBEsol unless another came close there, so a higher one may be the true one. At a charge of +2 it has in effect become Te on Ge's site beside a vacancy of Te. No barrier to that change was calculated, so a plain vacancy may persist, with other levels. Only the nearest neighbours are listed, so longer bonds may be left out."]}, "run_times": {"this_property": ["Our DFT code, r²SCAN single point, 2 runs (8 atoms): 12 s (4×4×4 k-mesh) and 37 s (432 k-points) on 4 vCPUs (AMD EPYC).", "Our DFT code, r²SCAN single point with band energies (8 atoms, 245 k-points, bands at 183 k-points): 16 s on 16 vCPUs (AMD EPYC).", "Our DFT code, r²SCAN single point with band energies, 3 runs (8 atoms): from 17 s (5×5×5 k-mesh, bands at 4 k-points) to 25 s (245 k-points, bands at 4 k-points) on 4 vCPUs (AMD EPYC), summing to 64 s.", "Our DFT code, HSE06 single point with band energies, 2 runs (8 atoms, 75 k-points): 90 s (bands at 4 k-points) and 1.7 min (bands at 3 k-points) on 16 vCPUs (AMD EPYC).", "Our DFT code, HSE06 single point (8 atoms, 75 k-points): 66 s on 16 vCPUs (AMD EPYC).", "Our DFT code, r²SCAN DFPT permittivity and Born charges with their ground state (8 atoms, 45 k-points): 14 min on 4 vCPUs (AMD EPYC).", "Our DFT code, r²SCAN DFPT Γ-point phonons with their ground state (8 atoms, 45 k-points): 14 min on 16 vCPUs (AMD EPYC).", "pydefect, finite-size charge corrections, 33 runs: 2 to 3 s each on 4 vCPUs, summing to 80 s.", "Its runs, timed or not, include those on the perfect crystal, and any on an element, but not those behind its hull of competing phases."]}}